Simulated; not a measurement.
{"formula": "Cs3Ca2US6", "space_group": "C2/m", "property": "relaxed structure and formation energy", "method": {"name": "r²SCAN+rVV10", "program": "dft", "known_error": "On compounds of Pa to Cm in our tests, with or without rVV10, it missed over 50 measured formation enthalpies by 0.07 to 0.08 eV per atom and 147 volumes by 2.2% on average. Its competing phases and elements may have used any of our builds. Put on one zero, their energies agreed within 0.13 meV per atom in nine of ten, but about one magnetic run in fifty ended in another state."}, "notes": ["A learned potential took the relaxation's first steps, and DFT finished it. No distortion of lower symmetry was looked for, except any that an order of spins or orbitals brings, so the crystal may be unstable against one.", "The values with spin–orbit coupling rest on a further run, with no atom moved and the spins started along c. All the others leave it out. With Pa to Cm we haven't tested the coupling's effect on the formation energy against measurement, and it can differ much between functionals and between programs.", "The hull is built from a list of measured and predicted phases of these elements, in the same method. Most of those were relaxed by a learned potential and then loosely by DFT, which in a few left the potential's cell as it was.", "In our tests the cohesive energies of Th to Cm missed by up to 1 eV per atom.", "A label such as Cs1 counts that element's sites, in the structure's order.", "The formation energy is relative to bcc Cs, fcc Ca, α-U and orthorhombic S₈.", "Our list of phases has no other structure of this formula, so none was compared.", "A partly filled 5f shell has several states in r²SCAN, and a calculation can end in one that is up to 0.1 eV per atom above the lowest, with another gap and another ranking of the magnetic orders.", "The moments on uranium are the spins alone, without the orbital moment, which opposes the spin and is usually as large or larger. The real moments on uranium, and their order, may be quite different, or they may vanish.", "Uranium has no stable isotope, so this crystal is radioactive.", "With spin–orbit coupling a gap in r²SCAN+rVV10 is usually too narrow, so it needn't be nearer the real one than the gap without.", "r²SCAN+rVV10 can choose the wrong magnetic order, or give one to a crystal that really has none."], "caution": "Some of these results are doubtful; see the notes after them.", "values": {"formation_energy_eV_per_atom": -1.927, "energy_above_hull_meV_per_atom": 0, "cohesive_energy_eV_per_atom": 4.53, "band_gap_eV": 1.49, "gap_is_direct": true, "least_direct_gap_eV": 1.49, "density_g_per_cm3": 4.31, "volume_Å3_per_atom": 29.17, "magnetic_order": "ferromagnetic", "kind_of_order_is_decided_in_this_method": false, "net_moment_μB_per_formula_unit": 1.0, "formation_energy_with_spin_orbit_eV_per_atom": -1.936, "band_gap_with_spin_orbit_eV": 1.24, "dimensions_of_bonding": 3, "is_polar": false, "nearest_neighbours_Å": {"U–S": 2.64, "Ca–S": 2.85, "Cs–S": 3.42}, "neighbours": {"Cs1": "6 S (4 at 3.42 and 2 at 3.57 Å)", "Cs2": "6 S (2 at 3.42, 2 at 3.46 and 2 at 3.53 Å)", "Ca": "6 S (2 at 2.85, 2 at 2.86 and 2 at 2.87 Å) [CaS₆ octahedron, angles 79 to 96°]", "U": "6 S (4 at 2.64 and 2 at 2.66 Å) [US₆ octahedron]", "S1": "1 U at 2.66 Å, 2 Ca at 2.87 Å and 3 Cs (2 at 3.46 and 1 at 3.57 Å)", "S2": "1 U at 2.64 Å, 2 Ca at 2.85 and 2.86 Å and 3 Cs (2 at 3.42 and 1 at 3.53 Å)"}, "lowest_mixture_of_other_formulas": [{"formula": "Cs3US4", "space_group": "P2/c", "share_of_atoms": 0.667, "formation_energy_eV_per_atom": -1.606, "structure_is_by_analogy": true}, {"formula": "CaS", "space_group": "Fm-3m", "share_of_atoms": 0.333, "formation_energy_eV_per_atom": -2.485, "structure_is_from": "the Materials Project"}], "energy_above_that_mixture_meV_per_atom": -28}, "structure": {"cell": {"a": 7.12, "b": 12.319, "c": 8.322, "beta": 106.44}, "sites": [["Cs", "2a", 0, 0, 0], ["Cs", "4g", 0, 0.3255, 0], ["Ca", "4h", 0, 0.166, 0.5], ["U", "2d", 0, 0.5, 0.5], ["S", "4i", 0.2524, 0, 0.6861], ["S", "8j", 0.216, 0.3448, 0.682]], "relaxed_in": "r²SCAN+rVV10", "before_relaxation": {"source": "a calculated one from the Alexandria database", "space_group": "C2/m", "cell": {"a": 7.224, "b": 12.501, "c": 8.367, "beta": 106.61}, "sites": [["Cs", "2a", 0, 0, 0], ["Cs", "4g", 0, 0.3268, 0], ["Ca", "4h", 0, 0.1661, 0.5], ["U", "2d", 0, 0.5, 0.5], ["S", "4i", 0.2538, 0, 0.684], ["S", "8j", 0.2145, 0.3458, 0.6807]]}}, "notes_on_the_results": {"notes": ["Another state ties with parallel spins, which are shown by convention.", "Through its 6 S, Ca shares edges with 3 Ca and 3 U. Through its 6 S, U shares edges with 6 Ca. That count leaves out Cs.", "The relaxed crystal is itself among the listed phases, one from Alexandria.", "The magnetic order is undecided, since the lowest states are too close to rank with confidence. The spins lie 7.1 Å or more apart and hardly couple, so they would be paramagnetic at all but the lowest temperatures.", "The band gap is direct, at the zone-boundary point k = (0.5, 0.5, 0). Both edges of the gap belong to the majority spin. The valence bands are as high at Γ, to within 0.01 eV. r²SCAN puts the filled 5f levels of uranium too high and the empty ones too low, so the real gap may be much wider than r²SCAN's. Here k is in the reciprocal axes of the conventional cell."]}, "run_times": {"relaxation_and_ground_state": ["The learned potential PET-OMat, first guess at the structure, which DFT may not use (12 atoms): 10 s on 4 vCPUs (AMD EPYC).", "r²SCAN+rVV10 single point, 7 runs (12 atoms): from 10 s (3×3×3 k-mesh, light settings) to 39 s (24 k-points, spin-polarised) on 4 vCPUs (Intel Xeon), summing to 2.5 min.", "r²SCAN+rVV10 single point, 8 runs (spin-polarised): from 6 s (24 atoms, 12 k-points, light settings) to 54 s (24 atoms, 72 k-points) on 16 vCPUs, summing to 2.1 min.", "r²SCAN+rVV10 relaxation (12 atoms, 24 k-points, spin-polarised, 6 steps): 2.2 min on 16 vCPUs (Intel Xeon).", "r²SCAN+rVV10 single point with band energies, 4 runs (12 atoms, spin-polarised): from 10 s (3×3×3 k-mesh, bands at 16 k-points) to 63 s (144 k-points, bands at 77 k-points) on 16 vCPUs (Intel Xeon), summing to 2.4 min.", "r²SCAN+rVV10+SOC single point with band energies, 2 runs (12 atoms, 3×3×3 k-mesh): 14 s (bands at 16 k-points) and 23 s (with a search for the band edges over many further k-points) on 16 vCPUs.", "Together these used 2.1 vCPU-hours."]}}